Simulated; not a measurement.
{"formula": "Ti6TaPt5", "space_group": "P2/m", "property": "orbital make-up of the electronic states", "method": {"name": "r²SCAN, with Löwdin's projections of the states", "program": "our DFT code", "known_error": "In our tests on 61 crystals, our DFT code and VASP agreed within 0.05 eV on a centre and 1 point on a share nine times in ten, but another choice of orbitals often changes a share by 10 to 60% of itself, and typically moves a centre by 0.1 eV, or by 0.3 for an early metal's d and 0.7 for a metal's p."}, "notes": ["Our DFT code projects the states on free atoms' orbitals, made orthogonal by Löwdin's method, and our own script averages over energy, so counts and shares are approximate.", "A shell's centre is the mean energy of the middle 80% of its filled states, over all its element's atoms, and its marks are the means around their 10% and 90% points. Its count includes its share of the bonds, so a formally empty shell has one too.", "Energies are from the Fermi level, and states are counted down to −12 eV, or −17 for Ti 3d and Ta 5d. A shell may have gaps between its marks, so its centre is a mean and needn't be a level. Weight in a distant band can pull a mark far out, and the centre too.", "Densities of states are of both spins, and are converged to about 5%, except beside narrow peaks and in dips. Those at the Fermi level are averaged over about 0.1 eV, so beside a steep edge they take in its tail.", "The rest of the states lies in shells that aren't named, such as most elements' outer s, or in no orbital, as between the atoms. Most metals' empty p shells aren't projected on, so their neighbours' counts and shares take in part of that weight.", "These states are calculated without spin–orbit coupling, which would split Pt 5d and Ta 5d.", "The remaining notes are on the crystal's structure and ground state.", "r²SCAN can give a metal moments that are too large, or that the real one lacks, and can choose the wrong order."], "structure": {"cell": {"a": 4.576, "b": 6.194, "c": 6.892, "beta": 103.65}, "sites": [["Ti", "2i", 0, 0.2507, 0], ["Ti", "4o", 0.3699, 0.246, 0.6556], ["Ta", "1d", 0.5, 0, 0], ["Pt", "1e", 0.5, 0.5, 0], ["Pt", "2m", 0.1096, 0, 0.3198], ["Pt", "2n", 0.1038, 0.5, 0.317]], "relaxed_in": "r²SCAN", "starting_structure": "a calculated one from the Alexandria database"}, "values": {"filled_shells": {"Ti 3d": {"electrons_per_atom": 2.8, "centre_eV": -2.2, "lower_mark_eV": -5.2, "upper_mark_eV": -0.3}, "Ta 5d": {"electrons_per_atom": 4.3, "centre_eV": -1.62, "lower_mark_eV": -4.8, "upper_mark_eV": -0.4}, "Pt 5d": {"electrons_per_atom": 8.9, "centre_eV": -4.2, "lower_mark_eV": -5.5, "upper_mark_eV": -2.3}}, "states_at_the_fermi_level_per_eV_per_atom": 0.63, "mean_states_per_eV_per_atom_in_ranges_from_the_fermi_level": {"−1.5 to 0 eV": 0.88, "−0.3 to 0 eV": 0.83, "0 to 0.3 eV": 0.6, "0 to 1.5 eV": 1.15}, "shares_at_the_fermi_level_percent": {"Ti 3d": 56, "Pt 5d": 16, "Ta 5d": 10, "the rest": 18}, "states_at_the_fermi_level_per_eV_per_atom_of_its_element": {"Ti 3d": 0.71, "Ta 5d": 0.77, "Pt 5d": 0.24}}, "ground_state": {"method": "r²SCAN", "program": "our DFT code", "energy_above_hull_meV_per_atom": 79, "magnetic_order": "antiferromagnetic"}, "notes_on_the_results": {"notes": ["Within 1.5 eV of the Fermi level the density of states, per eV and atom and averaged over about 0.1 eV, is highest (1.58) at +0.95 eV. Within 1.5 eV of the Fermi level it is lowest (0.57) at +0.10 eV."]}, "run_times": {"this_property": ["Our DFT code, r²SCAN single point with density of states (24 atoms, 144 k-points, 880-point k-mesh for the density of states, spin-polarised): 18 min on 16 vCPUs (Intel Xeon)."]}}